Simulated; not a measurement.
{"formula": "Bi6TeO12", "space_group": "R-3", "property": "relaxed structure and formation energy", "method": {"name": "r²SCAN+rVV10", "program": "dft", "known_error": "On layered crystals in our tests, it missed measured formation enthalpies by 0.08 eV per atom and volumes by 1.9% on average. Its competing phases and elements may have used any of our builds. Put on one zero, their energies agreed within 0.13 meV per atom in nine of ten, but about one magnetic run in fifty ended in another state."}, "notes": ["A learned potential took the relaxation's first steps, and DFT finished it. No distortion of lower symmetry was looked for, except any that an order of spins or orbitals brings, so the crystal may be unstable against one.", "The values with spin–orbit coupling rest on a further run, with no atom moved. All the others leave it out. In our tests on four compounds of Pb, formation energies lay 0.12 eV per atom below measured enthalpies on average without the coupling, and 0.03 below with it.", "The hull is built from a list of measured and predicted phases of these elements, in the same method. Most of those were relaxed by a learned potential and then loosely by DFT, which in a few left the potential's cell as it was.", "Without spin–orbit coupling, which lowers free atoms of Tl, Pb, Bi and Po, the cohesive energy is too high.", "A label such as O1 counts that element's sites, in the structure's order.", "The formation energy is relative to rhombohedral Bi, trigonal Te and O₂ molecules.", "Our list of phases has no other structure of this formula, so none was compared.", "Without spin–orbit coupling, a wide gap in r²SCAN+rVV10 of an oxide of Bi is typically within about 10% of the measured edge of absorption.", "With spin–orbit coupling a gap in r²SCAN+rVV10 is usually too narrow, so it needn't be nearer the real one than the gap without."], "values": {"formation_energy_eV_per_atom": -1.342, "energy_above_hull_meV_per_atom": 17, "cohesive_energy_eV_per_atom": 4.08, "band_gap_eV": 2.83, "gap_is_direct": false, "least_direct_gap_eV": 3.01, "density_g_per_cm3": 8.96, "volume_Å3_per_atom": 15.34, "magnetic_order": "none", "formation_energy_with_spin_orbit_eV_per_atom": -1.192, "band_gap_with_spin_orbit_eV": 2.6, "least_direct_gap_with_spin_orbit_eV": 2.84, "dimensions_of_bonding": 3, "is_polar": false, "nearest_neighbours_Å": {"Te–O": 1.94, "Bi–O": 2.17}, "neighbours": {"Bi": "7 O at 2.17 to 2.88 Å", "Te": "6 O at 1.94 Å [TeO₆ octahedron]", "O1": "1 Te at 1.94 Å and 3 Bi (1 at 2.24, 1 at 2.86 and 1 at 2.88 Å)", "O2": "4 Bi (2 at 2.17 to 2.18 and 2 at 2.50 to 2.67 Å, the nearest two 131° apart)"}, "shortest_distances_of_other_pairs_Å": {"Bi–Bi": 3.7}, "lowest_mixture_of_other_formulas": [{"formula": "Bi6Te2O15", "space_group": "Pnma", "share_of_atoms": 0.605, "formation_energy_eV_per_atom": -1.367}, {"formula": "Bi2O3", "space_group": "P2_1/c", "share_of_atoms": 0.395, "formation_energy_eV_per_atom": -1.346, "structure_is_from": "the Materials Project"}], "energy_above_that_mixture_meV_per_atom": 17}, "structure": {"cell": {"a": 10.41, "c": 9.317}, "sites": [["Bi", "18f", 0.0465, 0.2393, 0.6558], ["Te", "3a", 0, 0, 0], ["O", "18f", 0.0428, 0.172, 0.8845], ["O", "18f", 0.039, 0.2019, 0.3902]], "relaxed_in": "r²SCAN+rVV10", "before_relaxation": {"source": "a calculated one from the Open Quantum Materials Database", "space_group": "R-3", "cell": {"a": 10.356, "c": 9.452}, "sites": [["Bi", "18f", 0.0455, 0.2451, 0.6526], ["Te", "3a", 0, 0, 0], ["O", "18f", 0.0375, 0.1737, 0.8854], ["O", "18f", 0.0388, 0.2088, 0.3945]]}}, "notes_on_the_results": {"notes": ["Through its 7 O, Bi shares edges with 8 Bi and 1 Te, and corners with 2 Bi and 1 Te. Through its 6 O, Te shares edges with 6 Bi, and corners with 6 Bi.", "The relaxed crystal is itself among the listed phases, one from OQMD.", "No moments survive from a start with parallel spins.", "The band gap is indirect, from a point near k = (0.9, −0.12, 0.03) to a point near k = (0.72, −0.6, 0.47). The least direct gap lies at the zone-boundary point k = (0, 1, 0.5). Here k is in the reciprocal axes of the conventional cell."]}, "run_times": {"relaxation_and_ground_state": ["The learned potential PET-MAD, first guess at the structure, which DFT may not use (19 atoms): 15 s on 4 vCPUs (Intel Xeon).", "r²SCAN+rVV10 single point (19 atoms, 54 k-points, spin-polarised): 10 s on 16 vCPUs (AMD EPYC).", "r²SCAN+rVV10 single point (19 atoms, 3×3×3 k-mesh): 7 s on 4 vCPUs (AMD EPYC).", "r²SCAN+rVV10 relaxation, 2 runs (19 atoms): 8 s (144 k-points, 2 steps) and 12 s (54 k-points, 8 steps) on 16 vCPUs (AMD EPYC).", "r²SCAN+rVV10 single point with band energies, 3 runs (19 atoms, 54 k-points): from 8 s (bands at 48 k-points) to 11 s (bands at 68 k-points) on 16 vCPUs (AMD EPYC), summing to 29 s.", "r²SCAN+rVV10+SOC single point with band energies, 2 runs (19 atoms, 3×3×3 k-mesh): 11 s (bands at 10 k-points) and 14 s (with a search for the band edges over many further k-points) on 16 vCPUs (AMD EPYC).", "Together these used 24 vCPU-minutes."]}}